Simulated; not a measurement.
{"formula": "MgNbZn6", "space_group": "P4/mmm", "property": "electric field gradients and quadrupole couplings", "method": {"name": "r²SCAN", "program": "dft", "known_error": "In our tests on 74 crystals, 83 quadrupole couplings of various elements lay typically 10% from the measured ones, and within 25% four times in five, though small ones can be far off."}, "caution": "Some of these results are doubtful; see the notes after them.", "values": {"sites": null}, "structure": {"cell": {"a": 3.959, "c": 7.778}, "sites": [["Mg", "1a", 0, 0, 0], ["Nb", "1b", 0, 0, 0.5], ["Zn", "1c", 0.5, 0.5, 0], ["Zn", "1d", 0.5, 0.5, 0.5], ["Zn", "4i", 0, 0.5, 0.2529]], "relaxed_in": "r²SCAN", "starting_structure": "a calculated one from the Alexandria database"}, "ground_state": {"method": "r²SCAN", "program": "dft", "energy_above_hull_meV_per_atom": 90, "magnetic_order": "none"}, "notes_on_the_results": {"notes": ["The gradients are for atoms at rest. Vzz is the tensor's principal value of largest size, in 10²¹ V/m², and η its asymmetry. C_Q is the size of eQVzz/h, for ⁹³Nb, which has spin 9/2 and Q = −320 mb (Stone, IAEA, INDC(NDS)-0833, 2021). A site's number counts its element's sites in the structure's order. None is given as a value, since a gradient at Nb didn't settle.", "The gradient at Nb didn't settle, since its Vzz of about −0.16 changes by 0.06 on a coarser mesh of k-points.", "Vzz at other sites: Mg +0.27, Zn1 −0.51, Zn2 +6.73, Zn3 +2.62 (with η = 0.81, so of unsure sign).", "At another element's site that isn't called unsure, a coarser mesh of k-points may change the gradient by up to a quarter, or by 0.04 × 10²¹ V/m² where it is small."]}, "run_times": {"this_property": ["r²SCAN single point with electric field gradients (8 atoms, 3,150 k-points): 24 s on 16 vCPUs (Intel Xeon).", "r²SCAN single point with electric field gradients (8 atoms, 1,536 k-points): 23 s on 4 vCPUs (Intel Xeon).", "Together these used 7.9 vCPU-minutes."]}}